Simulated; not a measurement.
{"formula": "Ta6NbAl", "space_group": "Cmmm", "property": "Bader charges", "method": {"name": "r²SCAN, with Bader's analysis of the density", "program": "our DFT code", "known_error": "In our tests on over 100 crystals, our DFT code's and VASP's mean charges of an element differed by 0.01 e in the median, and by about 0.3 e at most, in perchlorates, where our DFT code's match a calculation with all the electrons."}, "notes": ["A Bader charge is not an oxidation state: in a salt it's usually smaller, and in an alloy it also counts how the atoms share the space.", "Our own script averages the atoms' charges, and gives any maximum of the density on a bond between two like atoms of a non-metal or metalloid to those atoms.", "Electrons between the atoms, as in an electride, count as an atom's unless the density has a maximum there.", "The values leave out spin–orbit coupling."], "structure": {"cell": {"a": 6.593, "b": 9.283, "c": 4.622}, "sites": [["Ta", "4e", 0.25, 0.25, 0], ["Ta", "4h", 0.2316, 0, 0.5], ["Ta", "4j", 0, 0.2609, 0.5], ["Nb", "2a", 0, 0, 0], ["Al", "2b", 0.5, 0, 0]], "relaxed_in": "r²SCAN", "starting_structure": "a calculated one from the Alexandria database"}, "values": {"mean_charges_e": {"Ta": -0.01, "Nb": -0.01, "Al": 0.06}, "mean_basin_volumes_Å3": {"Ta": 18.3, "Nb": 16.9, "Al": 14.5}}, "ground_state": {"method": "r²SCAN", "program": "our DFT code", "energy_above_hull_meV_per_atom": 61, "magnetic_order": "none"}, "notes_on_the_results": {"notes": ["The remaining notes are on the crystal's structure and ground state.", "Another structure of this formula, one from our own calculations in space group I2_12_12_1, lies 60 meV per atom below the crystal."]}, "run_times": {"this_property": ["Our DFT code, r²SCAN single point with Bader charges (8 atoms, 648 k-points): 36 s on 4 vCPUs (AMD EPYC)."]}}